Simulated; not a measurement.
{"formula": "Y2CuInSe4", "space_group": "Cmcm", "property": "refractive index and optical absorption", "method": {"name": "r²SCAN+rVV10 by independent particles, moved to HSE06's gap, without excitons, local fields, phonons or spin–orbit coupling", "program": "dft", "known_error": "In our tests on 54 crystals with direct gaps over 1.2 eV, it missed the refractive index measured below the gap by 3% on average, while Abbe numbers were about a quarter too high, and absorption near the edge was often only half the measured."}, "notes": ["The onsets share the error of HSE06's gap. In our tests on 80 compounds of Cu or Ag, HSE06 missed the measured gap by 0.35 eV on average, and was usually too narrow.", "The remaining notes are on the crystal's structure and ground state.", "r²SCAN+rVV10 puts Cu's and Ag's filled d levels too high, so such a compound's gap is typically 0.6 to 1.1 eV too narrow, and can close."], "caution": "Some of these results are doubtful; see the notes after them.", "values": {"refractive_index_at_long_wavelengths": 2.9, "electronic_permittivity": 8.4, "refractive_index_at_589_nm": 3.2, "refractive_index_at_589_nm_by_polarisation": {"along a": 3.3, "along b": 3.1, "along c": 3.21}, "birefringence_at_long_wavelengths": 0.014, "birefringence_at_589_nm": 0.204, "abbe_number": null, "onset_of_direct_absorption_at_1_per_μm_eV": 1.56, "onset_above_band_gap_eV": 0.51, "onset_of_direct_absorption_at_10_per_μm_eV": 2.87, "direct_absorption_at_589_nm_per_μm": 2.2, "efficiency_of_an_ideal_solar_cell_0.5_μm_thick_by_direct_absorption_percent": 17.3}, "structure": {"cell": {"a": 4.062, "b": 13.882, "c": 14.189}, "sites": [["Y", "8f", 0, 0.3654, 0.0642], ["Cu", "4c", 0, 0.8392, 0.25], ["In", "4c", 0, 0.1102, 0.25], ["Se", "4a", 0, 0, 0], ["Se", "4c", 0, 0.4378, 0.25], ["Se", "8f", 0, 0.2676, 0.6138]], "relaxed_in": "r²SCAN+rVV10", "starting_structure": "a calculated one from the Alexandria database"}, "ground_state": {"method": "r²SCAN+rVV10", "program": "dft", "energy_above_hull_meV_per_atom": 56, "magnetic_order": "none"}, "notes_on_the_results": {"notes": ["Every transition is moved up by 0.43 eV, which makes the least direct gap 1.52 eV, as in HSE06. The band gap in HSE06 is 1.06 eV, and without phonons nothing is absorbed between the two.", "The transition across r²SCAN+rVV10's least direct gap, at Γ, is weak: its Kane energy 2|p|²/m is 0.07 eV, as a mean over polarisations (0.00 along a, 0.21 along b and 0.00 along c). The first transition at that point whose mean Kane energy is 1 eV or more lies 1.18 eV higher.", "Some polarisation reaches 1 per μm at 1.55 eV, and at 2.06 eV all of them do, a spread of 0.51 eV. By axis, it is first reached at 2.06 eV along a, 1.55 eV along b and 1.55 eV along c.", "Up to 9 eV, the mean ε₂, smoothed by 0.1 eV, has peaks of 0.98 at 1.7 eV and 13 at 3.7 eV.", "Light of 589 nm lies above the direct gap, so the index there is the real part of a complex one, which we haven't tested and which can change fast with the wavelength. The mean index rises by 0.3790 from 656 to 486 nm, for an Abbe number of 5.8, which doesn't count, since the crystal absorbs at or near those wavelengths.", "Sunlight (AM1.5G) offers 45.4 mA/cm² above the band gap of 1.06 eV, of which a film 500 nm thick on a mirror, with no reflection at its front, absorbs 25.2 by direct transitions. With only the radiative loss of a perfect absorber with that gap, a film's efficiency would be 17.3%. With so indirect a gap a real film also absorbs with a phonon's help, as silicon does, and could be far more efficient."]}, "run_times": {"this_property": ["HSE06 single point with band energies (16 atoms, 40 k-points, bands at 3 k-points): 48 s on 32 vCPUs (AMD EPYC).", "HSE06 single point (16 atoms, 40 k-points): 32 s on 32 vCPUs (Intel Xeon).", "r²SCAN+rVV10 single point with independent-particle optics (16 atoms, 80 k-points, 40-point k-mesh for the optics, 211 bands, k·p interpolation between the k-points): 3.0 min on 4 vCPUs (AMD EPYC).", "r²SCAN+rVV10 single point with independent-particle optics (16 atoms, 80 k-points, 1 k-point for the optics, 45 empty bands): 76 s on 4 vCPUs (AMD EPYC).", "Together these used 60 vCPU-minutes."]}}